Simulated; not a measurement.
{"formula": "C10H16Cl4Se", "space_group": "C2/c", "property": "orbital make-up of the electronic states", "method": {"name": "r²SCAN+rVV10, with Löwdin's projections of the states", "program": "our DFT code", "known_error": "In our tests on 61 crystals, our DFT code and VASP agreed within 0.05 eV on a centre and 1 point on a share nine times in ten, but another choice of orbitals often changes a share by 10 to 60% of itself, and typically moves a centre by 0.1 eV, or by 0.3 for an early metal's d and 0.7 for a metal's p."}, "notes": ["Our DFT code projects the states on free atoms' orbitals, made orthogonal by Löwdin's method, and our own script averages over energy, so counts and shares are approximate.", "A shell's centre is the mean energy of the middle 80% of its filled states, over all its element's atoms, and its marks are the means around their 10% and 90% points. Its count includes its share of the bonds, so a formally empty shell has one too.", "Energies are from the valence-band top, and states are counted down to −12 eV, or −17 for C 2p, Se 4p and Cl 3p. A shell may have gaps between its marks, so its centre is a mean and needn't be a level. Weight in a distant band can pull a mark far out, and the centre too.", "The shares of the highest filled and the lowest empty state are means over any states that are degenerate with them. Those within 0.3 eV can differ, since a flatter band nearby can outweigh that state.", "The rest of the states lies in shells that aren't named, such as most elements' outer s, or in no orbital, as between the atoms.", "These states are calculated without spin–orbit coupling, which would split Se 4p.", "The remaining notes are on the crystal's structure and ground state.", "In a crystal of molecules, the gap in r²SCAN+rVV10 was typically 35 to 45% narrower than by G₀W₀ in our tests."], "values": {"filled_shells": {"C 2p": {"electrons_per_atom": 3.2, "centre_eV": null, "lower_mark_eV": null, "upper_mark_eV": -1.6}, "H 1s": {"electrons_per_atom": 0.7, "centre_eV": -4.48, "lower_mark_eV": -9.2, "upper_mark_eV": -1.6}, "Se 4p": {"electrons_per_atom": 3.4, "centre_eV": null, "lower_mark_eV": null, "upper_mark_eV": -1.0}, "Cl 3p": {"electrons_per_atom": 5.3, "centre_eV": -1.51, "lower_mark_eV": -4.6, "upper_mark_eV": -0.4}}, "shares_within_0.3_eV_of_the_valence_band_top_percent": {"Cl 3p": 69, "Se 4p": 13, "C 2p": 9, "H 1s": 3, "the rest": 6}, "shares_within_0.3_eV_of_the_conduction_band_bottom_percent": {"Se 4p": 47, "Cl 3p": 39, "H 1s": 3, "C 2p": 2, "the rest": 8}, "shares_of_the_highest_filled_state_percent": {"Cl 3p": 60, "Se 4p": 17, "C 2p": 13, "H 1s": 4, "the rest": 6}, "shares_of_the_lowest_empty_state_percent": {"Se 4p": 47, "Cl 3p": 39, "H 1s": 4, "C 2p": 2, "the rest": 8}}, "structure": {"cell": {"a": 20.424, "b": 5.931, "c": 14.697, "beta": 133.8}, "sites": [["C", "8f", 0.0558, 0.0413, 0.2063], ["C", "8f", 0.0918, 0.2547, 0.2886], ["C", "8f", 0.1048, 0.0374, 0.1606], ["C", "8f", 0.1502, 0.3748, 0.274], ["C", "8f", 0.1895, 0.1816, 0.2566], ["H", "8f", 0.0177, 0.0386, 0.3723], ["H", "8f", 0.0622, 0.1167, 0.0679], ["H", "8f", 0.0753, 0.1036, 0.7665], ["H", "8f", 0.1091, 0.4827, 0.1906], ["H", "8f", 0.1202, 0.1333, 0.6526], ["H", "8f", 0.1318, 0.2158, 0.3873], ["H", "8f", 0.2203, 0.2399, 0.2231], ["H", "8f", 0.2404, 0.0919, 0.3458], ["Se", "4e", 0, 0.4676, 0.25], ["Cl", "8f", 0.0745, 0.4827, 0.4661], ["Cl", "8f", 0.233, 0.4421, 0.905]], "relaxed_in": "r²SCAN+rVV10", "starting_structure": "a measured one from the Crystallography Open Database"}, "ground_state": {"method": "r²SCAN+rVV10", "program": "our DFT code", "energy_above_hull_meV_per_atom": 85, "magnetic_order": "none"}, "notes_on_the_results": {"notes": ["Part of C 2p lies far down, among the s bands, which pull its lower mark down to −10.4 eV, and can pull its centre too, which comes out at −4.39 eV, so neither is given as a value.", "Part of Se 4p lies far down, among the s bands, which pull its lower mark down to −10.5 eV, and can pull its centre too, which comes out at −4.05 eV, so neither is given as a value."]}, "run_times": {"this_property": ["Our DFT code, r²SCAN+rVV10 single point with density of states (62 atoms, 5×5×5 k-mesh, 10×10×10 k-mesh for the density of states): 3.5 min on 16 vCPUs (AMD EPYC)."]}}